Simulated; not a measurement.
{"formula": "LuPO4", "space_group": "I4_1/amd", "property": "relaxed structure and ground state", "method": {"name": "SCAN", "program": "VASP 6.6.1", "in_general": "The crystal is relaxed with density functional theory in VASP, a plane-wave PAW code, using SCAN, a meta-GGA functional, with spin. DFT starts from a learned potential's guess (PET-MAD or PET-OMat) where that lies near the starting structure, and from the starting structure too where the guess goes far. A few collinear magnetic orders are tried wherever a moment survives, and the relaxation keeps the starting symmetry unless such an order lowers it. All this is at 0 K, for perfectly ordered crystals, without zero-point energy, spin–orbit coupling, a Hubbard U or long-range dispersion forces. VASP gives the energies, forces and stresses, and our own optimiser moves the atoms and the cell, with the stress corrected for the finite cutoff."}, "values": {"volume_Å3_per_atom": 11.39, "density_g_per_cm3": 6.56, "formation_energy_eV_per_atom": -3.275, "band_gap_eV": 6.77, "least_direct_gap_eV": 6.77, "magnetic_order": "none"}, "structure": {"origin_choice": 2, "cell": {"a": 6.783, "c": 5.941}, "sites": [["Lu", "4a", 0, 0.75, 0.125], ["P", "4b", 0, 0.25, 0.375], ["O", "16h", 0, 0.0734, 0.2128]], "relaxed_in": "SCAN", "starting_structure": "a measured one from the Crystallography Open Database", "before_relaxation": {"space_group": "I4_1/amd", "origin_choice": 2, "cell": {"a": 6.79, "c": 5.956}, "sites": [["Lu", "4a", 0, 0.75, 0.125], ["P", "4b", 0, 0.25, 0.375], ["O", "16h", 0, 0.0723, 0.2163]]}}, "measured": ["Measured at 298 K: a = 6.790 Å and c = 5.956 Å (Patwe et al., American Mineralogist, 2009; COD 9013507). The relaxed volume is 0.5% smaller. In the measured cell, the relaxed fractional coordinates put every atom within 0.03 Å of its measured place."], "notes_on_the_results": {"notes": ["Relaxed LuPO₄: space group I4_1/amd, 12 atoms in the primitive cell, 11.39 Å³ per atom, 6.56 g/cm³", "Neighbours: Lu has 8 O (4 at 2.26 and 4 at 2.34 Å) [distorted LuO₈ triangular dodecahedron]. P has 4 O at 1.54 Å. O has 1 P at 1.54 Å and 2 Lu at 2.26 and 2.34 Å. The shortest Lu–Lu distance is 3.70 Å.", "Formation energy: −3.275 eV per atom, from hcp Lu (space group P6_3/mmc, ferromagnetic in SCAN, unlike the real metal), black P (space group Cmce; measured enthalpies usually start from red P or else from white P, which lies higher) and O₂ molecules.", "Magnetism: no moments survive from a start with parallel spins.", "Band gap (SCAN): 6.77 eV, direct, at Γ."]}, "run_times": {"this_calculation": ["VASP, SCAN single point, 2 runs (12 atoms): 2.6 min (32 k-points, spin-polarised, light settings) and 4.4 min (192 k-points) on 4 vCPUs (Intel Xeon).", "The learned potential PET-OMat, finite-difference Hessian to precondition DFT's relaxation (12 atoms): 8 s on 4 vCPUs (AMD EPYC).", "VASP, SCAN relaxation (12 atoms, 32 k-points, 3 steps): 4.5 min on 16 vCPUs (Intel Xeon).", "VASP, SCAN single point with band energies (12 atoms, 4×4×4 k-mesh, bands at 53 k-points): 5.7 min on 16 vCPUs (AMD EPYC).", "Together these used 3.2 vCPU-hours."]}}